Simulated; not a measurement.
{"formula": "Cs2TcBr5Cl", "space_group": "I4mm", "property": "magnetic ordering temperature, exchange couplings and magnons", "method": {"name": "r²SCAN+rVV10 fit to collinear orders' energies, with a classical Monte Carlo", "program": "The DFT code and UppASD 6.0.2", "known_error": "On insulators in our tests, it came within a quarter of the measured ordering temperature for 8 of 17, and was mostly too high."}, "notes": ["The couplings are from the energies of collinear orders, with the relaxed crystal held. 10 runs were made, in cells of up to 36 atoms. The k-meshes have 9 to 27 points.", "The Curie–Weiss temperature is much rougher than an ordering temperature, and can have the wrong sign where couplings compete.", "A coupling's neighbours are the number of such pairs that an atom of its first site has, on average.", "With the same couplings, quantum spins S would have mean-field and Curie–Weiss temperatures (S + 1)/S times as large as these classical ones.", "The remaining notes are on the crystal's structure and ground state.", "Without a U, the gap in r²SCAN+rVV10 of a compound with moments on an open d shell can be several times too narrow.", "r²SCAN+rVV10 can choose the wrong magnetic order, or give one to a crystal that really has none."], "caution": "Some of these results are doubtful; see the notes after them.", "values": {"neel_temperature_K": 7.0, "mean_field_temperature_K": 18, "curie_weiss_temperature_K": -43, "model_keeps_the_order": true, "magnon_bandwidth_meV": 5.3, "fastest_magnon_speed_km_per_s": 4.2, "mean_spins_with_what_they_induce_μB": {"Tc": 3.0}, "chief_couplings": [{"pair": "Tc–Tc", "distance_Å": 7.45, "neighbours": 4, "spins": "opposed", "J_meV": -1.17}, {"pair": "Tc–Tc", "distance_Å": 7.48, "neighbours": 8, "spins": "half opposed", "J_meV": -0.82}]}, "structure": {"cell": {"a": 7.454, "c": 10.611}, "sites": [["Cs", "4b", 0, 0.5, 0], ["Tc", "2a", 0, 0, 0.2489], ["Br", "2a", 0, 0, 0.4866], ["Br", "8c", 0.2396, 0.2396, 0.2497], ["Cl", "2a", 0, 0, 0.0254]], "relaxed_in": "r²SCAN+rVV10", "starting_structure": "a calculated one from the Alexandria database"}, "ground_state": {"method": "r²SCAN+rVV10", "program": "dft", "energy_above_hull_meV_per_atom": 2, "magnetic_order": "antiferromagnetic"}, "notes_on_the_results": {"notes": ["They are fitted to E = −Σ J e·e over pairs of unit vectors, so a positive J favours parallel spins. There are 2 couplings, out to 7.5 Å, which take in those of longer bonds. The fit misses the energies by 0.02 meV per spin, where those energies span 7.9 meV per spin.", "All of one atom's couplings add up to: Tc +4.67 meV. In such a sum each counts as positive where it favours this order. In the model, parallel spins lie 7.9 meV per spin above this order, with the structure held.", "In the model this order is stable against every small turn, so no spiral, canting or other order lies lower.", "In one direction its order has next to no stiffness, since its layers or chains are hardly coupled or since couplings cancel, and a lone layer or chain of such spins never quite orders. So the Monte Carlo's figure is only an estimate: the temperature at which the order spreads across the finite sample that was simulated, or across one of its layers. Whether and where the real crystal orders would depend on its anisotropy and on quantum fluctuations, which are left out. Couplings that oppose this order cancel 41% of those that favour it. The Monte Carlo's figure is sensitive to errors in that share.", "The magnons are from linear spin-wave theory without anisotropy. The long waves' speed in the slowest direction couldn't be settled."]}, "run_times": {"this_property": ["r²SCAN+rVV10 single point, 8 runs (spin-polarised): from 11 s (18 atoms, 3×3×3 k-mesh) to 33 s (36 atoms, 12 k-points) on 16 vCPUs (Intel Xeon), summing to 2.8 min.", "r²SCAN+rVV10 single point, 2 runs (18 atoms, 3×3×3 k-mesh, spin-polarised): 47 to 50 s each on 4 vCPUs (Intel Xeon).", "UppASD, classical Heisenberg Monte Carlo temperature scan with the model's ground state and spin waves (2 spins and 12 couplings per cell, supercells of some thousands of spins): 27 s on 16 vCPUs (AMD EPYC).", "Together these used 59 vCPU-minutes."]}}